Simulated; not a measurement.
{"formula": "CaIn3Sn", "space_group": "Cmcm", "property": "orbital make-up of the electronic states", "method": {"name": "r²SCAN, with Löwdin's projections of the states", "program": "our DFT code", "known_error": "In our tests on 61 crystals, our DFT code and VASP agreed within 0.05 eV on a centre and 1 point on a share nine times in ten, but another choice of orbitals often changes a share by 10 to 60% of itself, and typically moves a centre by 0.1 eV, or by 0.3 for an early metal's d and 0.7 for a metal's p."}, "notes": ["Our DFT code projects the states on free atoms' orbitals, made orthogonal by Löwdin's method, and our own script averages over energy, so counts and shares are approximate.", "A shell's centre is the mean energy of the middle 80% of its filled states, over all its element's atoms, and its marks are the means around their 10% and 90% points. Its count includes its share of the bonds, so a formally empty shell has one too.", "Energies are from the Fermi level, and states are counted down to −17 eV. A shell may have gaps between its marks, so its centre is a mean and needn't be a level. Weight in a distant band can pull a mark far out, and the centre too.", "Densities of states are of both spins, and are converged to about 5%, except beside narrow peaks and in dips. Those at the Fermi level are averaged over about 0.1 eV, so beside a steep edge they take in its tail.", "The rest of the states lies in shells that aren't named, such as most elements' outer s, or in no orbital, as between the atoms. Most metals' empty p shells aren't projected on, so their neighbours' counts and shares take in part of that weight.", "The empty d shell of Ca is projected on for the shares, and not for the counts.", "The d shell of Ca is wide enough to take in part of the neighbours' states, so its weight at the Fermi level can be too high.", "These states are calculated without spin–orbit coupling, which would split In 5p and Sn 5p.", "The remaining notes are on the crystal's structure and ground state.", "r²SCAN puts grey tin, the reference for Sn, about 0.1 eV per atom too far below white tin, the metal (against the real difference in Mehl et al., arXiv:2010.07168). So a metal's formation energy can be about 0.1 eV too high for each Sn atom, as our fit to measured intermetallics also finds, with a wide scatter. That changes its energy above the hull only where elemental Sn is a competing phase."], "values": {"filled_shells": {"In 5s": {"electrons_per_atom": 1.3, "centre_eV": -4.89, "lower_mark_eV": -8.6, "upper_mark_eV": -1.2}, "In 5p": {"electrons_per_atom": 1.9, "centre_eV": -3.31, "lower_mark_eV": -8.0, "upper_mark_eV": -0.6}, "Sn 5s": {"electrons_per_atom": 1.5, "centre_eV": -7.13, "lower_mark_eV": -9.3, "upper_mark_eV": -3.1}, "Sn 5p": {"electrons_per_atom": 3.0, "centre_eV": -2.55, "lower_mark_eV": -5.8, "upper_mark_eV": -0.6}}, "states_at_the_fermi_level_per_eV_per_atom": 0.36, "mean_states_per_eV_per_atom_in_ranges_from_the_fermi_level": {"−1.5 to 0 eV": 0.45, "−0.3 to 0 eV": 0.38, "0 to 0.3 eV": 0.36, "0 to 1.5 eV": 0.44}, "shares_at_the_fermi_level_percent": {"In 5p": 40, "Sn 5p": 21, "In 5s": 18, "Ca 3d": 15, "Sn 5s": 3, "the rest": 4}, "states_at_the_fermi_level_per_eV_per_atom_of_its_element": {"Ca 3d": 0.26, "In 5s": 0.11, "In 5p": 0.24, "Sn 5s": 0.047, "Sn 5p": 0.38}}, "structure": {"cell": {"a": 4.757, "b": 16.581, "c": 6.89}, "sites": [["Ca", "4c", 0, 0.214, 0.25], ["In", "4c", 0, 0.0167, 0.25], ["In", "8f", 0, 0.4038, 0.5127], ["Sn", "4c", 0, 0.8425, 0.25]], "relaxed_in": "r²SCAN", "starting_structure": "a calculated one from the Alexandria database"}, "ground_state": {"method": "r²SCAN", "program": "our DFT code", "energy_above_hull_meV_per_atom": 52, "magnetic_order": "none"}, "notes_on_the_results": {"notes": ["Within 1.5 eV of the Fermi level the density of states, per eV and atom and averaged over about 0.1 eV, is highest (0.70) at the upper end of that range. Within 1.5 eV of the Fermi level it is lowest (0.31) at +0.60 eV.", "The remaining notes are on the crystal's structure and ground state.", "The crystal's relaxation began in space group Cmc2_1 with 10 atoms in the primitive cell, and ended within 0.03 Å of the higher symmetry of space group Cmcm."]}, "run_times": {"this_property": ["Our DFT code, r²SCAN single point with density of states, 2 runs (10 atoms, 320 k-points, 1,960-point k-mesh for the density of states): 85 to 93 s each on 16 vCPUs (AMD EPYC).", "Of these, the runs added for the analysis of the shells (methods run: r²SCAN) used 25 vCPU-minutes.", "Of these, the runs added for the analysis of the Fermi level (methods run: r²SCAN) used 23 vCPU-minutes.", "A calculation may also rest on runs that weren't added for it."]}}